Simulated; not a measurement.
{"formula": "CuSbSe2", "space_group": "Pm", "property": "Bader charges", "method": {"name": "r²SCAN+rVV10, with Bader's analysis of the density", "program": "our DFT code", "known_error": "In our tests on over 100 crystals, our DFT code's and VASP's mean charges of an element differed by 0.01 e in the median, and by about 0.3 e at most, in perchlorates, where our DFT code's match a calculation with all the electrons."}, "notes": ["A Bader charge is not an oxidation state: in a salt it's usually smaller, and in an alloy it also counts how the atoms share the space.", "Our own script averages the atoms' charges, and gives any maximum of the density on a bond between two like atoms of a non-metal or metalloid to those atoms.", "Electrons between the atoms, as in an electride, count as an atom's unless the density has a maximum there.", "The values leave out spin–orbit coupling.", "The remaining notes are on the crystal's structure and ground state.", "r²SCAN+rVV10 puts Cu's and Ag's filled d levels too high, so such a compound's gap is typically 0.6 to 1.1 eV too narrow, and can close."], "caution": "The crystal's structure or ground state is in some doubt; see the notes after the results.", "structure": {"cell": {"a": 4.221, "b": 4.059, "c": 5.933, "beta": 99.76}, "sites": [["Cu", "1a", 0, 0, 0], ["Sb", "1b", 0.3114, 0.5, 0.5422], ["Se", "1a", 0.7413, 0, 0.6155], ["Se", "1b", 0.2593, 0.5, 0.1094]], "relaxed_in": "r²SCAN+rVV10", "starting_structure": "a calculated one from the Alexandria database"}, "values": {"mean_charges_e": {"Cu": 0.41, "Sb": 0.91, "Se": -0.66}, "mean_basin_volumes_Å3": {"Cu": 17.3, "Sb": 24.3, "Se": 29.3}}, "ground_state": {"method": "r²SCAN+rVV10", "program": "our DFT code", "energy_above_hull_meV_per_atom": 90, "magnetic_order": "none"}, "notes_on_the_results": {"notes": ["The remaining notes are on the crystal's structure and ground state.", "The crystal lies 90 meV per atom above another structure of this formula, one from the Materials Project in space group Pnma."]}, "run_times": {"this_property": ["Our DFT code, r²SCAN+rVV10 single point with Bader charges (4 atoms, 2,160 k-points): 22 s on 16 vCPUs (AMD EPYC)."]}}